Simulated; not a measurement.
{"formula": "CsPbCl3", "space_group": "Pm-3m", "property": "the thermal expansion, the Grüneisen parameter, and the volume and bulk modulus when warm", "method": {"name": "quasi-harmonic phonons, starting from the crystal as relaxed in r²SCAN+rVV10", "program": "The DFT code; the learned potential PET-OMAD; the learned potential PET-MAD; the learned potential PET-OMat", "settings": {"functional": "r2SCAN", "axes": false}, "run_in": "r²SCAN+rVV10", "in_general": "Phonons at a few wavevectors are calculated with the crystal pulled and pushed, after relaxing it in the chosen functional. Grüneisen's relation gives the expansion, at the volume of 0 K. Further anharmonicity and magnetic disorder are left out. For 50 simple crystals at 300 K, PBEsol and r²SCAN were typically 5–10% off measurement, and one time in ten a quarter off (Adachi, 2009; Corruccini and Gniewek, 1961; others). The DFT code gives the forces and stresses. Our own scripts take the compliance and the phonons by finite differences, and sum over the modes. Learned potentials, on structures that they relaxed, usually guide the choice of wavevectors and swelling."}, "values": {"mean_linear_thermal_expansion_at_300_K_by_r²SCAN+rVV10_in_10⁻⁶/K": null, "mean_linear_thermal_expansion_from_300_to_1000_K_by_r²SCAN+rVV10_in_10⁻⁶/K": null, "mean_Grüneisen_parameter_at_300_K_by_r²SCAN+rVV10": null, "thermal_pressure_coefficient_at_300_K_by_r²SCAN+rVV10_in_MPa/K": null, "Reuss_bulk_modulus_at_300_K_by_r²SCAN+rVV10_in_GPa": null, "heat_capacity_at_constant_pressure_at_300_K_by_r²SCAN+rVV10_in_J/(K·mol_of_atoms)": null, "volume_at_300_K_with_vibrations_by_r²SCAN+rVV10_in_Å³_per_atom": null, "mean_linear_thermal_expansion_at_300_K_in_the_full_quasi-harmonic_approximation_by_r²SCAN+rVV10_in_10⁻⁶/K": null, "share_of_the_positive_part_of_the_expansion_at_300_K_that_modes_with_a_negative_Grüneisen_parameter_cancel_by_r²SCAN+rVV10_in_%": null}, "structure": {"cell": {"a": 5.627}, "sites": [["Cs", "1a", 0, 0, 0], ["Pb", "1b", 0.5, 0.5, 0.5], ["Cl", "3c", 0, 0.5, 0.5]], "relaxed_in": "r²SCAN+rVV10", "starting_structure": "a calculated one from the Materials Project"}, "notes_on_the_results": {"notes": ["Thermal expansion, quasi-harmonic to first order, in the DFT code with r²SCAN+rVV10. There is no quasi-harmonic expansion, since in the learned potentials PET-OMAD, PET-MAD and PET-OMat, which relax the structure in place of DFT, the crystal has imaginary modes of 48i, 58i and 47i cm⁻¹ at rest or under a slight strain, and in DFT too a frozen phonon at q = (1/2, 1/2, 1/2) that moves Cl the furthest lowers its energy, by 9.0 meV per atom with nothing relaxed. Here q is in the reciprocal axes of the conventional cell."]}, "run_times": {"this_calculation": ["The learned potential PET-OMAD, relaxation, and quasi-harmonic phonons in supercells (5-atom unit cell): 46 s on 4 vCPUs (AMD EPYC).", "The learned potential PET-MAD, relaxation, and quasi-harmonic phonons in supercells (5-atom unit cell): 36 s on 4 vCPUs (AMD EPYC).", "The learned potential PET-OMat, relaxation, and quasi-harmonic phonons in supercells (5-atom unit cell): 32 s on 4 vCPUs (AMD EPYC).", "The learned potential PET-MAD, search for soft phonons and shears in small supercells, with nothing relaxed (5-atom unit cell, 13 irreducible q-points): 46 s on 4 vCPUs (AMD EPYC).", "The learned potential PET-OMat, search for soft phonons and shears in small supercells, with nothing relaxed (5-atom unit cell, 13 irreducible q-points): 41 s on 4 vCPUs (AMD EPYC).", "r²SCAN+rVV10 single point, 2 runs (10 atoms, 5×5×5 k-mesh): 8 to 11 s each on 4 vCPUs (AMD EPYC).", "Together these used 15 vCPU-minutes."]}}